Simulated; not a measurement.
{"formula": "Li3RhNp2Se6", "space_group": "C2/m", "property": "magnetic ground state among collinear orders", "method": {"name": "r²SCAN", "program": "dft", "known_error": "On compounds of Ce, Yb and the actinides in our tests, it told rightly whether a magnet has a net moment or is an antiferromagnet in 29 of 41, and gave moments to 30 of 43 that have no magnetic order."}, "notes": ["The moments are spins alone, and a site's is that within a sphere whose radius is about 0.4 of its atom's shortest bond.", "A label such as Se2 counts that element's sites, in the structure's order.", "The values with spin–orbit coupling rest on a further run, with no atom moved and the spins started along c. All the others leave it out. A small change in an actinide's spin doesn't show that the coupling matters little.", "A partly filled 5f shell has several states in r²SCAN, and a calculation can end in one that is up to 0.1 eV per atom above the lowest, with another gap and another ranking of the magnetic orders.", "The moments on neptunium are the spins alone, without the orbital moment, which opposes the spin and is usually as large or larger. The real moments on neptunium, and their order, may be quite different, or they may vanish.", "r²SCAN puts the filled 5f levels of neptunium too high and the empty ones too low, so the real gap may be much wider than r²SCAN's.", "The ground state's two gaps alone don't show whether spin–orbit coupling has inverted the bands.", "With spin–orbit coupling a gap in r²SCAN is usually too narrow, unless the bands are inverted, so it needn't be nearer the real one than the gap without."], "caution": "Some of these results are doubtful; see the notes after them.", "values": {"magnetic_order": "ferromagnetic", "kind_of_order_is_decided_in_this_method": false, "net_moment_μB_per_formula_unit": 8.0, "magnetisation_T": 0.35, "site_moments_μB": {"Rh": 0.13, "Np": 3.67, "Se2": -0.03}, "with_spin_orbit": {"sizes_of_spin_moments_μB": {"Rh": 0.17, "Np": 3.51}, "net_spin_moment_μB_per_formula_unit": 7.75}, "without_it_on_the_same_k_points": {"sizes_of_spin_moments_μB": {"Rh": 0.13, "Np": 3.67}, "net_spin_moment_μB_per_formula_unit": 8.0}, "list_of_orders": [{"order": "parallel spins", "energy_meV_per_magnetic_atom": 0}, {"order": "spins opposed in none of the Np–Np pairs at 3.93 Å, none at 4.12 Å and half at 6.88 Å", "energy_meV_per_magnetic_atom": 0.4}, {"order": "spins opposed in half of the Np–Np pairs at 3.93 Å, none at 4.12 Å and 5/8 at 6.88 Å", "energy_meV_per_magnetic_atom": 6.1}, {"order": "spins opposed in half of the Np–Np pairs at 3.93 Å, none at 4.12 Å and 3/8 at 6.88 Å", "energy_meV_per_magnetic_atom": 6.4}, {"order": "spins opposed in all of the Np–Np pairs at 3.93 Å, all at 4.12 Å and 1/4 at 6.88 Å", "energy_meV_per_magnetic_atom": 19.4}]}, "structure": {"cell": {"a": 6.987, "b": 11.852, "c": 6.87, "beta": 108.67}, "sites": [["Li", "2a", 0, 0, 0], ["Li", "4g", 0, 0.3563, 0], ["Rh", "2d", 0, 0.5, 0.5], ["Np", "4h", 0, 0.1739, 0.5], ["Se", "4i", 0.2769, 0, 0.7336], ["Se", "8j", 0.2325, 0.3529, 0.7503]], "relaxed_in": "r²SCAN", "starting_structure": "a calculated one from the Alexandria database"}, "ground_state": {"method": "r²SCAN", "program": "dft", "energy_above_hull_meV_per_atom": 73}, "notes_on_the_results": {"notes": ["By their coarse meshes of k-points, the list's energies can be several meV off.", "The magnetic order is undecided, since the lowest states are too close to rank with confidence. One of them has opposed spins and no net moment, and the values are for another.", "This is the lowest state found from 14 collinear starts. The list's distances and energies, per Np, are from rougher runs with fewer k-points, on the structure relaxed from parallel spins. With the full k-points, and relaxed only where that promised a gain, the best other state of short period lies 0.4 meV per Np higher. An order that turns over less often, as with two layers up and two down, or unevenly, as with one spin in four, lies closer to parallel spins, at +0.2 meV per Np with the full k-points, but isn't counted as the best other state. The gap depends on the order: in r²SCAN and on the same k-points, another state, with opposed spins and no net moment, has a gap that is 0.09 eV wider. The list leaves out further states, from +11.6 up."]}}